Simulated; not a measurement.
{"formula": "Cr2SeSBr2", "space_group": "Pmm2", "property": "relaxed structure and formation energy", "method": {"name": "r²SCAN+rVV10", "program": "dft", "known_error": "On layered crystals in our tests, it missed measured formation enthalpies by 0.08 eV per atom and volumes by 1.9% on average. Its competing phases and elements may have used any of our builds. Put on one zero, their energies agreed within 0.13 meV per atom in nine of ten, but about one magnetic run in fifty ended in another state."}, "notes": ["A learned potential took the relaxation's first steps, and DFT finished it. No distortion of lower symmetry was looked for, except any that an order of spins or orbitals brings, so the crystal may be unstable against one.", "The hull is built from a list of measured and predicted phases of these elements, in the same method. Most of those were relaxed by a learned potential and then loosely by DFT, which in a few left the potential's cell as it was.", "In our tests the cohesive energies of 22 transition metals missed by 0.4 eV per atom on average, and a compound carries its elements' errors in proportion.", "A label such as Cr1 counts that element's sites, in the structure's order.", "Our list of phases has no other structure of this formula, so none was compared.", "Without a U, the gap in r²SCAN+rVV10 of a compound with moments on an open d shell can be several times too narrow.", "r²SCAN+rVV10 can choose the wrong magnetic order, or give one to a crystal that really has none."], "caution": "Some of these results are doubtful; see the notes after them.", "values": {"formation_energy_eV_per_atom": -0.992, "energy_above_hull_meV_per_atom": 18, "cohesive_energy_eV_per_atom": 3.7, "band_gap_eV": 0.74, "gap_is_direct": true, "least_direct_gap_eV": 0.74, "density_g_per_cm3": 4.53, "volume_Å3_per_atom": 22.92, "magnetic_order": "ferromagnetic", "kind_of_order_is_decided_in_this_method": false, "net_moment_μB_per_formula_unit": 6.0, "dimensions_of_bonding": 2, "is_polar": true, "nearest_neighbours_Å": {"Cr–S": 2.41, "Cr–Se": 2.47, "Cr–Br": 2.51}, "neighbours": {"Cr1": "2 S at 2.41 Å, 2 Se at 2.47 Å and 2 Br at 2.51 Å [CrS₂Se₂Br₂ octahedron, angles 85 to 96°]", "Cr2": "2 Se at 2.49 Å, 2 S at 2.49 Å and 2 Br at 2.51 Å [CrSe₂S₂Br₂ octahedron, angles 83 to 97°]", "Se": "4 Cr (2 at 2.47 and 2 at 2.49 Å)", "S": "4 Cr (2 at 2.41 and 2 at 2.49 Å)", "Br1": "2 Cr at 2.51 Å (91° apart)", "Br2": "2 Cr at 2.51 Å (90° apart)"}, "shortest_distances_of_other_pairs_Å": {"Cr–Cr": 3.57}, "lowest_mixture_of_other_formulas": [{"formula": "CrSBr", "space_group": "Pmmn", "share_of_atoms": 0.5, "formation_energy_eV_per_atom": -1.07, "structure_is_from": "the Materials Project"}, {"formula": "CrSeBr", "space_group": "P3m1", "share_of_atoms": 0.5, "formation_energy_eV_per_atom": -0.951, "structure_is_from": "our own calculations"}], "energy_above_that_mixture_meV_per_atom": 18}, "structure": {"cell": {"a": 3.568, "b": 4.902, "c": 7.861}, "sites": [["Cr", "1a", 0, 0, 0], ["Cr", "1d", 0.5, 0.5, 0.2628], ["Se", "1b", 0, 0.5, 0.0426], ["S", "1c", 0.5, 0, 0.2061], ["Br", "1b", 0, 0.5, 0.4866], ["Br", "1c", 0.5, 0, 0.7748]], "relaxed_in": "r²SCAN+rVV10", "before_relaxation": {"source": "a calculated one, made by putting other elements into a structure from the Materials Project or the Crystallography Open Database and relaxing it with the learned potential PET-OMat", "space_group": "Pmm2", "cell": {"a": 3.584, "b": 4.93, "c": 8.499}, "sites": [["Cr", "1a", 0, 0, 0], ["Cr", "1d", 0.5, 0.5, 0.246], ["Se", "1b", 0, 0.5, 0.0433], ["S", "1c", 0.5, 0, 0.1888], ["Br", "1b", 0, 0.5, 0.4547], ["Br", "1c", 0.5, 0, 0.7895]]}}, "notes_on_the_results": {"notes": ["Through its 2 Se, 2 S and 2 Br, each Cr shares edges with 6 Cr, and corners with 2 Cr (Cr–Se/S–Cr 159 to 164°).", "The strongest bonds, judged by their lengths, form layers, and the shortest contact between those is Br–Br at 3.78 Å.", "The formation energy is relative to antiferromagnetic bcc Cr, trigonal Se, orthorhombic S₈ and solid Br₂.", "The magnetic order is undecided, since the lowest states are too close to rank with confidence.", "The gap depends on the order: in r²SCAN+rVV10 and on the same k-points, another state, with opposed spins and no net moment, has a gap that is 0.15 eV wider.", "The band gap is direct, at the zone-boundary point k = (0, 0, 0.5). Both edges of the gap belong to the majority spin. Here k is in the reciprocal axes of the conventional cell."]}, "run_times": {"relaxation_and_ground_state": ["r²SCAN+rVV10 single point, 16 runs: from 9 s (6 atoms, 96 k-points, light settings) to 37 s (6 atoms, 256 k-points, spin-polarised, light settings) on 4 vCPUs (Intel Xeon), summing to 6.6 min.", "r²SCAN+rVV10 single point, 5 runs (spin-polarised, light settings): from 5 s (12 atoms, 120 k-points) to 19 s (12 atoms, 128 k-points) on 16 vCPUs, summing to 58 s.", "r²SCAN+rVV10 relaxation, 7 runs (spin-polarised): from 14 s (6 atoms, 140 k-points, 3 steps) to 33 s (12 atoms, 70 k-points, 4 steps) on 16 vCPUs (Intel Xeon), summing to 2.5 min.", "r²SCAN+rVV10 single point with band energies (6 atoms, 288 k-points, bands at 175 k-points, spin-polarised): 21 s on 16 vCPUs (Intel Xeon).", "r²SCAN+rVV10 single point with band energies, 2 runs (6 atoms, 288 k-points, spin-polarised): 29 s (bands at 7 k-points) and 48 s (bands at 24 k-points) on 4 vCPUs (Intel Xeon).", "Together these used 93 vCPU-minutes."]}}